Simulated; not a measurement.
{"formula": "SrGeOSe2", "space_group": "P2_12_12_1", "property": "Pockels effect", "method": {"name": "r²SCAN perturbation theory for χ⁽²⁾, the Raman tensors, the Born charges and the vibrations at Γ, in a clamped cell at 0 K and at low optical frequency", "program": "The DFT code, with our own scripts for combining those by Veithen, Gonze and Ghosez's formula", "known_error": "In our tests on ten bulk crystals with gaps over 1.5 eV in r²SCAN, a main entry was typically 16% from the measured one and 0.6 to 1.3 times it, but three or four times off against films of AlN and GaN, and other entries were rougher."}, "notes": ["r is in Voigt's notation, with x, y and z along a, b and c. Symmetry gives the entries that aren't listed, and all change sign in the inverted crystal.", "Each largest value is over all polarisations of the light and directions of the field. The field's sense, which isn't given, is the one that makes r positive, and its parts' signs follow that.", "A field E changes the refractive index n by −n³rE/2.", "The remaining notes are on the crystal's structure and ground state.", "The gap in r²SCAN is typically 20 to 30% too narrow, by our tests."], "structure": {"cell": {"a": 4.695, "b": 8.38, "c": 12.666}, "sites": [["Sr", "4a", 0.0816, 0.0668, 0.146], ["Ge", "4a", 0.2325, 0.3393, 0.5671], ["O", "4a", 0.0209, 0.82, 0.0384], ["Se", "4a", 0.0777, 0.2502, 0.7297], ["Se", "4a", 0.079, 0.4132, 0.0324]], "relaxed_in": "r²SCAN", "starting_structure": "a calculated one from the Open Quantum Materials Database"}, "values": {"largest_r_pm_per_V": 1.01, "largest_n3r_pm_per_V": 9.83, "largest_n3r_over_the_permittivity_along_the_field_pm_per_V": 1.03, "of_the_largest_r": {"light_polarised": "at θ = 90° from z and φ = 45° from x", "field": "along c", "electrons_part_pm_per_V": 0.27, "ions_part_pm_per_V": 0.74, "clamped_permittivity_along_the_field": 9.71, "vibrations_that_give_most": [{"frequency_cm-1": 93, "part_pm_per_V": 1.21, "kinetic_energy": "80% on Se and 16% on Sr"}, {"frequency_cm-1": 127, "part_pm_per_V": -0.72, "kinetic_energy": "81% on Se and 15% on Sr"}, {"frequency_cm-1": 121, "part_pm_per_V": -0.59, "kinetic_energy": "53% on Se and 39% on Sr"}]}, "of_the_largest_n3r": {"light_polarised": "at θ = 76° from z and φ = 50° from x", "field": "at θ = 20° from z and φ = 20° from x", "refractive_index": 2.146, "r_pm_per_V": 0.99, "electrons_part_pm_per_V": 0.27, "ions_part_pm_per_V": 0.72, "vibrations_that_give_most": [{"frequency_cm-1": 93, "part_pm_per_V": 1.05, "kinetic_energy": "80% on Se and 16% on Sr"}, {"frequency_cm-1": 127, "part_pm_per_V": -0.62, "kinetic_energy": "81% on Se and 15% on Sr"}]}, "of_the_largest_n3r_over_the_permittivity": {"light_polarised": "at θ = 55° from z and φ = 62° from x", "field": "at θ = 56° from z and φ = 9° from x", "refractive_index": 2.176, "r_pm_per_V": 0.93, "electrons_part_pm_per_V": 0.26, "ions_part_pm_per_V": 0.67, "clamped_permittivity_along_the_field": 9.34, "vibrations_that_give_most": [{"frequency_cm-1": 130, "part_pm_per_V": -0.4, "kinetic_energy": "78% on Se and 17% on Sr"}, {"frequency_cm-1": 93, "part_pm_per_V": 0.39, "kinetic_energy": "80% on Se and 16% on Sr"}]}, "r_pm_per_V": {"r63": 1.01, "r41": 0.88, "r52": 0.37}, "electrons_parts_pm_per_V": {"r63": 0.27, "r41": 0.24, "r52": 0.29}, "ions_parts_pm_per_V": {"r63": 0.74, "r41": 0.64, "r52": 0.09}, "refractive_indices_for_light_polarised": {"along a": 2.044, "along b": 2.224, "along c": 2.168}}, "ground_state": {"method": "r²SCAN", "program": "dft", "energy_above_hull_meV_per_atom": 0, "magnetic_order": "none"}, "notes_on_the_results": {"notes": ["The electrons' response keeps r²SCAN's own gap, which is about 2.9 eV on its k-mesh, though a mesh can miss the band edges. The cell is clamped, as above its acoustic resonances, so the part that a piezoelectric strain adds is left out.", "An assumed error of 0.06 eV/Å² in the force constants could change the largest r by about 0.15 pm/V.", "An assumed error of 0.06 eV/Å² in the force constants could change the r in the largest n³r by about 0.14 pm/V.", "An assumed error of 0.06 eV/Å² in the force constants could change the r in the largest n³r over the permittivity by about 0.10 pm/V."]}, "run_times": {"this_property": ["r²SCAN DFPT Raman tensors and χ⁽²⁾ with their ground state (20 atoms, 30 k-points, further k-points of its own for the field's response): 6.1 min on 16 vCPUs (AMD EPYC).", "r²SCAN DFPT Γ-point phonons, permittivity and Born charges with their ground state (20 atoms, 36 k-points, further k-points of its own for the field's response): 2.5 min on 16 vCPUs (AMD EPYC).", "Together these used 2.3 vCPU-hours."]}}